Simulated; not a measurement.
{"property": "core-level binding energies and their shifts (XPS)", "surface": "α-cristobalite SiO₂(101) with 4.9 single silanols per nm²", "species": "CH2 (methylene), after a reaction on the surface. It has become CH3 (with H from the slab, bonded to the surface's O). Within the slab 1 O–H bond opened.", "structure_from": "r²SCAN+rVV10 in our DFT code relaxed it, after a search with a learned potential. That search was for the whole adsorbate and met this product on the way, so other products may lie lower, and the barrier to it wasn't calculated. In that functional it lies at -3.76 eV from the clean slab and the free adsorbate.", "series": ["Core levels of the products of the adsorption of CHx on α-cristobalite SiO₂(101) with 4.9 single silanols per nm², changing the number of H", "Core levels of the products of the adsorption of CH2 on hydroxylated crystalline oxides, changing the oxide", "Core levels of the products of the adsorption of CH2 on hydroxylated SiO₂, changing its form and face", "Core levels of the products of the adsorption of CH2 on the metals, nitrides and oxides that meet in selective deposition, changing the surface"], "slab": "The slab was cut from the bulk crystal, with two sheets of tetrahedra. Its lowest layers are held at the bulk's places, and their cut bonds are capped with H. Its top was annealed with the learned potential PET-MAD-S 1.6, and r²SCAN+rVV10 then chose among several forms. Here its cell has 64 O, 32 Si, 18 H and C in all, on 1.63 nm², which makes 0.61 of the added species per nm².", "definition": "A binding energy is the energy that takes one electron out of that atom's core shell, with the other electrons relaxed and the nuclei held, as in the main line of an X-ray photoelectron spectrum (XPS). It counts from the clean face's vacuum level, with the substrate's own lines held where they are on the clean face, as spectra are aligned in practice. A measured spectrum counts from the sample's Fermi level, and so lies several eV lower, so it's the distances between the lines here, the substrate's included, that compare with one. A shift is this line less the other, so that a positive one is a higher binding energy. Its initial-state part is the change in the depth of the shell's Kohn–Sham level without a hole, and its final-state part is the rest, which is negative where the hole is better screened. Satellites, multiplets and vibrations are left out.", "method": "Plane-wave PAW DFT in VASP 6.6.1, in r²SCAN, HSE06 and PBEsol, all on that one structure, with a cutoff of 450 eV, real-space projectors, Gaussian smearing of 0.05 eV, the Γ point, and the Coulomb kernel cut off across the vacuum. The PAW files are O, Si_GW, H and C. Each energy is the difference of two self-consistent total energies, with and without the hole (ΔSCF). The hole is spherical and has no spin, and the rest of the core is frozen. The runs have no spin. The electron leaves the slab. Our own classical correction turns the thin slab, with a hole in every cell, into a thick solid with one hole. It treats the hole as a charge in a layered dielectric (after Komsa and Pasquarello, Phys. Rev. Lett. 110, 095505, 2013), whose permittivity is the slab's own answer to a field in r²SCAN. With a hole the bands' fillings are held, with few or no empty bands, so VASP's warnings of too few bands and of their order are expected. The energy is minimised until a step gains under 3 meV, or for at most 16 steps (twice, if those still gain over 30), in PBEsol from the ground state's orbitals, and then in each other functional from the last one's. That aims at the state which grows out of the ground state, though where the hole pulls an empty level down, electrons can drift into it. Charges are Bader's, from critic2, and count the hole's own. They're only a rough guide to a shift, since a hole makes its atom's basin swell, and the border between two atoms of one element moves easily. So a species' gain of Bader electrons overstates what the hole draws from the slab, most of all where its atom is bonded to the surface. A bond here is a distance within about 0.4 Å of the sum of two covalent radii.", "scale": "The calculation gives only differences, so each functional is made to match one measured line of each element, which no shift depends on: C 1s at 290.84 eV in CH4 gas (as given by Wang and Chong, 2025); O 1s at 539.9 eV in H2O gas (as given by Ozaki et al., 2016); Si 2p3/2 at 107.1 eV in SiH4 gas (our estimate from the 107.3 eV that Ozaki et al., 2016 give for Si 2p, which we take for the doublet's centre).", "known_errors": "Our lab check was on OH, water and small molecules on oxides, half of them on TiO₂. r²SCAN missed 14 measured shifts between two lines of one element in one sample by 0.30 eV on average, or 11% of their mean size (HSE06 by 0.31 eV and PBEsol by 0.29 eV), and by 1.1 at most, and had the right sign in 14 of the 14 of 0.2 eV or more. It missed 4 distances between lines of unlike elements by 0.34 eV on average, or 0.16% (HSE06 by 0.26 eV and PBEsol by 0.53 eV), and by 0.5 at most. That met our own marks. It had no case like this one, with such a species on this sort of substrate, so these values' errors may be larger. On the molecules by which we chose the PAW files, r²SCAN's shifts differed on average from those of all-electron PySCF, whose whole core relaxes, by 0.05 eV for C (1%; 10 molecules; 0.03 eV in the final-state part alone), 0.03 eV for O (2%; 8 molecules; 0.05 eV in the final-state part alone) and 0.18 eV for Si (7%; 6 molecules; 0.11 eV in the final-state part alone). In tests on a few insulators and semiconductors, a line moved by 0.03 eV on average and 0.16 at most with the holes twice as far apart, at the same coverage (21 holes, in PBEsol); by 0.03 eV on average and 0.10 at most with a thicker slab (9 holes, in PBEsol); by 0.01 eV on average and 0.08 at most with a finer k-mesh (15 holes, in PBEsol); by 0.03 eV on average and 0.13 at most with a cutoff of 600 eV and exact projectors (9 holes, in r²SCAN). Between our thin slabs of one compound, the distance of the substrate's own lines from each other varies by up to about 0.4 eV (0.7 in SrTiO₃). No shift of a surface species from a free molecule was checked against measurements, and such a one also has the error of the face's vacuum level. The lines are for this coverage, and include the field of the species in the other cells. In three PBEsol tests outside metals, a quarter of the coverage moved a line by 0.14 to 0.37 eV, or 14 to 27% of the species' change to the vacuum level. A line also depends on its structure: bonds 0.02 Å shorter moved one molecule's Hf 4f by 0.22 eV.", "substrate": {"about": "Its own lines are of a hole on one atom near the clean slab's middle, which is only 4 Å under its outermost atoms, moved by their initial-state shifts to the mean of that element's atoms there.", "binding_energy_eV": {"Si 2p3/2": {"r²SCAN": 108.64, "HSE06": 108.69, "PBEsol": 108.4}, "O 1s": {"r²SCAN": 537.97, "HSE06": 537.95, "PBEsol": 537.94}}, "electronic_permittivity_in_the_slab's_middle_in_r²SCAN": 2.2, "change_of_the_vacuum_level_from_the_clean_face's_in_r²SCAN_eV": -0.14}, "lines": [{"line": "C 1s", "atom": "C1", "which_is": "C in CH3, bonded to 3 H, and to O of the surface", "atoms_like_it_with_itself": 1, "bond_lengths_ang": {"H": [1.09, 1.09, 1.09], "surface O": [1.43]}, "height_over_the_clean_face's_outermost_heavy_atom_ang": 0.9, "binding_energy_eV": {"r²SCAN": 292.38, "HSE06": 292.41, "PBEsol": 292.27}, "shifts": [{"from": "free CH4's C bonded to 4 H", "eV": {"r²SCAN": 1.54, "HSE06": 1.57, "PBEsol": 1.43}, "initial-state_part_in_r²SCAN_eV": 2.56, "final-state_part_in_r²SCAN_eV": -1.02}], "in_r²SCAN": {"bader_charge_without_and_with_the_hole_e": [0.5, -0.58], "species'_gain_of_bader_electrons_with_the_hole": 0.59, "correction_for_the_hole's_images_already_included_eV": 2.13}}, {"line": "O 1s", "atom": "O2", "which_is": "surface O bonded to Si, and to C of the species", "atoms_like_it_with_itself": 1, "bond_lengths_ang": {"Si": [1.63], "species C": [1.43]}, "height_over_the_clean_face's_outermost_heavy_atom_ang": -0.3, "binding_energy_eV": {"r²SCAN": 538.25, "HSE06": 538.24, "PBEsol": 538.29}, "shifts": [{"from": "the substrate's own line", "eV": {"r²SCAN": 0.28, "HSE06": 0.29, "PBEsol": 0.35}, "initial-state_part_in_r²SCAN_eV": 0.13, "final-state_part_in_r²SCAN_eV": 0.15}], "in_r²SCAN": {"bader_charge_without_and_with_the_hole_e": [-1.4, -0.78], "correction_for_the_hole's_images_already_included_eV": 2.03}}], "agreement_of_the_functionals": {"shifts_whose_sign_they_agree_on": 2, "shifts_whose_sign_they_disagree_on": 0, "their_mean_span": "0.10 eV, or 12% of the shifts' mean size"}, "clean_face's_top_atoms'_binding_energies_in_r²SCAN_eV": ["O bonded to H and Si, 0.3 Å deep: 538.52", "O bonded to 2 Si, 1.3 Å deep: 538.13", "O bonded to 2 Si, 1.9 Å deep: 538.04", "O bonded to 2 Si, 2.9 Å deep: 537.98"], "structure": {"about": "In Å, with z along the outward normal. The atoms with lines are numbered, and the rest of the species and the slab's nearest atoms follow.", "cell_ang": [[12.857, 0.0, 0.0], [-2.052, 12.692, 0.0], [0.0, 0.0, 20.0]], "atoms": ["C1 0.00 0.00 0.00", "O2 0.36 0.68 -1.21", "H 0.33 0.61 0.84", "H -1.08 -0.14 0.06", "H 0.49 -0.97 0.06", "Si 0.24 -0.04 -2.66", "H 0.48 3.19 -0.68", "O 0.82 1.02 -3.72", "O 1.08 -1.42 -2.69", "O -1.28 -0.48 -3.00", "O 2.79 2.42 -2.59", "Si 1.64 2.42 -3.72", "O 0.04 4.04 -0.84", "O -2.60 1.72 -2.74", "O -3.77 -0.62 -2.17", "H 3.85 -0.06 -0.76"]}, "run_times": ["the ground state of a slab in VASP, in PBEsol and then r²SCAN and then HSE06, with its answer to a field (115 atoms): 1,053 s on 16 vCPUs (AMD EPYC).", "a core hole of a slab in VASP, in PBEsol and then r²SCAN and then HSE06, 2 runs (115 atoms): 748 to 933 s each on 16 vCPUs (AMD EPYC)."]}